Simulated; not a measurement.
{"formula": "Pb3VBr8", "space_group": "R-3m", "property": "relaxed structure and formation energy", "method": {"name": "r²SCAN+U+rVV10 (U = 1 eV on V)", "program": "dft", "known_error": "On oxides and halides with a U in our tests, it missed measured formation enthalpies by 0.03 eV per atom and volumes by 2% on average. Its competing phases and elements may have used any of our builds. Put on one zero, their energies agreed within 0.13 meV per atom in nine of ten, but about one magnetic run in fifty ended in another state."}, "notes": ["A learned potential took the relaxation's first steps, and DFT finished it. No distortion of lower symmetry was looked for, except any that an order of spins or orbitals brings, so the crystal may be unstable against one.", "The values with spin–orbit coupling rest on a further run, with no atom moved and the spins started along c. All the others leave it out. In our tests on four compounds of Pb, formation energies lay 0.12 eV per atom below measured enthalpies on average without the coupling, and 0.03 below with it.", "The hull is built from a list of measured and predicted phases of these elements, in the same method. Most of those were relaxed by a learned potential and then loosely by DFT, which in a few left the potential's cell as it was.", "The energies of the metals with a U, and of O₂, F₂ and Cl₂, each have a shift that is fitted to measured formation enthalpies.", "A label such as Br1 counts that element's sites, in the structure's order.", "The formation energy is relative to fcc Pb, V's fitted energy and solid Br₂.", "Our list of phases has no other structure of this formula, so none was compared.", "Its gap is called direct or indirect in the zone of the magnetic cell, which is twice as large as the crystal's primitive cell and folds its bands.", "In our tests on five chlorides and bromides, the gap in r²SCAN with a U was up to 1.5 eV too narrow.", "With spin–orbit coupling a gap in r²SCAN+U+rVV10 is usually too narrow, so it needn't be nearer the real one than the gap without.", "r²SCAN+U+rVV10 can choose the wrong magnetic order, or give one to a crystal that really has none."], "caution": "Some of these results are doubtful; see the notes after them.", "structure": {"cell": {"a": 8.537, "c": 18.977}, "sites": [["Pb", "9d", 0.5, 0, 0.5], ["V", "3b", 0, 0, 0.5], ["Br", "6c", 0, 0, 0.2569], ["Br", "18h", 0.1487, 0.8513, 0.5826]], "relaxed_in": "r²SCAN+U+rVV10 (U = 1 eV on V)", "before_relaxation": {"source": "a calculated one from the Alexandria database", "space_group": "R-3m", "cell": {"a": 8.651, "c": 20.599}, "sites": [["Pb", "9d", 0.5, 0, 0.5], ["V", "3b", 0, 0, 0.5], ["Br", "6c", 0, 0, 0.251], ["Br", "18h", 0.1465, 0.8535, 0.5751]]}}, "values": {"formation_energy_eV_per_atom": -1.04, "energy_above_hull_meV_per_atom": 54, "band_gap_eV": 2.24, "gap_is_direct": false, "least_direct_gap_eV": 2.27, "density_g_per_cm3": 5.46, "volume_Å3_per_atom": 33.27, "magnetic_order": "antiferromagnetic", "kind_of_order_is_decided_in_this_method": false, "net_moment_μB_per_formula_unit": 0.0, "formation_energy_with_spin_orbit_eV_per_atom": -0.969, "band_gap_with_spin_orbit_eV": 1.81, "dimensions_of_bonding": 2, "is_polar": false, "nearest_neighbours_Å": {"V–Br": 2.7, "Pb–Br": 3.0}, "neighbours": {"Pb": "6 Br (2 at 3.00 and 4 at 3.04 Å) [PbBr₆ octahedron, angles 78 to 102°]", "V": "6 Br at 2.70 Å [VBr₆ octahedron]", "Br1": "3 Pb at 3.00 Å", "Br2": "1 V at 2.70 Å and 2 Pb at 3.04 Å"}, "lowest_mixture_of_other_formulas": [{"formula": "PbBr2", "space_group": "Pnma", "share_of_atoms": 0.75, "formation_energy_eV_per_atom": -1.055, "structure_is_from": "the Materials Project"}, {"formula": "VBr2", "space_group": "P-3m1", "share_of_atoms": 0.25, "formation_energy_eV_per_atom": -1.209, "structure_is_from": "the Materials Project"}], "energy_above_that_mixture_meV_per_atom": 54}, "notes_on_the_results": {"notes": ["Through its 6 Br, Pb shares edges with 4 Pb and 2 V. Through its 6 Br, V shares edges with 6 Pb.", "The strongest bonds, judged by their lengths, form layers, and the shortest contact between those is Br–Br at 3.76 Å.", "The magnetic order is undecided, since the lowest states are too close to rank with confidence. The spins lie 8.0 Å or more apart and hardly couple, so they would be paramagnetic at all but the lowest temperatures.", "The gap depends on the order: in r²SCAN+U+rVV10 and on the same k-points, another state, with a net moment of 3.0 μB per formula unit, has a gap that is 0.06 eV narrower.", "Occupations of the d shells' natural orbitals, out of 1 for each spin, with U = 1 eV on V: V, majority 0.99 × 3, 0.16 × 2 and minority 0.12 × 2, 0.03 × 3."]}, "run_times": {"relaxation_and_ground_state": ["The learned potential PET-OMat, first guess at the structure, which DFT may not use (12 atoms): 8 s on 4 vCPUs (Intel Xeon).", "r²SCAN+U+rVV10 single point, 5 runs (12 atoms): from 9 s (3×3×3 k-mesh, light settings) to 17 s (32 k-points, spin-polarised, light settings) on 4 vCPUs, summing to 69 s.", "r²SCAN+U+rVV10 single point, 5 runs (24 atoms, spin-polarised, light settings): from 5 s to 14 s (both of those: 16 k-points) on 16 vCPUs, summing to 38 s.", "r²SCAN+U+rVV10 relaxation, 5 runs (spin-polarised): from 3 s (12 atoms, 3×3×3 k-mesh, 2 steps) to 26 s (24 atoms, 64 k-points, 2 steps) on 16 vCPUs, summing to 58 s.", "r²SCAN+U+rVV10 single point with band energies, 4 runs (24 atoms, spin-polarised): from 13 s (12 k-points, bands at 11 k-points) to 66 s (64 k-points, bands at 55 k-points) on 16 vCPUs (Intel Xeon), summing to 2.7 min.", "r²SCAN+U+rVV10+SOC single point with band energies, 2 runs (24 atoms, 12 k-points): 44 s (bands at 11 k-points) and 54 s (with a search for the band edges over many further k-points) on 16 vCPUs (Intel Xeon).", "Together these used 1.7 vCPU-hours."]}}